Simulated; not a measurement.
{"formula": "Mg5PdAu4", "space_group": "P4/mmm", "property": "relaxed structure and formation energy", "method": {"name": "r²SCAN", "program": "dft", "known_error": "On alloys and other crystals with few anions or none in our tests, it missed measured formation enthalpies by 0.05 eV per atom and volumes by 1.5% on average. Its competing phases and elements may have used any of our builds. Put on one zero, their energies agreed within 0.13 meV per atom in nine of ten, but about one magnetic run in fifty ended in another state."}, "notes": ["A learned potential took the relaxation's first steps, and DFT finished it. No distortion of lower symmetry was looked for, except any that an order of spins or orbitals brings, so the crystal may be unstable against one.", "The values with spin–orbit coupling rest on a further run, with no atom moved. All the others leave it out.", "The hull is built from a list of measured and predicted phases of these elements, in the same method. Most of those were relaxed by a learned potential and then loosely by DFT, which in a few left the potential's cell as it was.", "In our tests the cohesive energies of 22 transition metals missed by 0.4 eV per atom on average, and a compound carries its elements' errors in proportion.", "The states at the Fermi level are averaged over about 0.1 eV.", "A label such as Mg1 counts that element's sites, in the structure's order.", "The formation energy is relative to hcp Mg, fcc Pd (ferromagnetic in r²SCAN, unlike the real metal; the moments lower that metal by about 10 meV per Pd atom) and fcc Au.", "Our list of phases has no other structure of this formula, so none was compared."], "values": {"formation_energy_eV_per_atom": -0.634, "energy_above_hull_meV_per_atom": 1, "cohesive_energy_eV_per_atom": 3.27, "band_gap_eV": 0.0, "states_at_fermi_level_per_eV_per_atom": 0.27, "unenhanced_sommerfeld_coefficient_mJ_per_K2_per_mol_of_atoms": 0.64, "density_g_per_cm3": 9.85, "volume_Å3_per_atom": 17.13, "magnetic_order": "none", "formation_energy_with_spin_orbit_eV_per_atom": -0.64, "band_gap_with_spin_orbit_eV": 0.0, "states_at_fermi_level_with_spin_orbit_per_eV_per_atom": 0.27, "dimensions_of_bonding": 3, "is_polar": false, "nearest_neighbours_Å": {"Mg–Pd": 2.75, "Mg–Au": 2.82}, "neighbours": {"Mg1": "8 Au at 2.83 Å and 6 Mg (4 at 3.23 and 2 at 3.33 Å)", "Mg2": "8 Au at 2.83 Å and 6 Mg (4 at 3.23, 1 at 3.32 and 1 at 3.33 Å)", "Mg3": "4 Pd at 2.75 Å, 4 Au at 2.82 Å and 6 Mg (1 at 3.07, 4 at 3.23 and 1 at 3.32 Å)", "Pd": "8 Mg at 2.75 Å, 2 Au at 3.18 Å and 4 Pd at 3.23 Å", "Au1": "8 Mg at 2.83 Å and 4 Au at 3.23 Å", "Au2": "8 Mg (4 at 2.82 and 4 at 2.83 Å), 1 Pd at 3.18 Å and 4 Au at 3.23 Å"}, "lowest_mixture_of_other_formulas": [{"formula": "Mg4PdAu3", "space_group": "R-3m", "share_of_atoms": 0.8, "formation_energy_eV_per_atom": -0.642, "structure_is_from": "Alexandria"}, {"formula": "MgAu", "space_group": "Pm-3m", "share_of_atoms": 0.2, "formation_energy_eV_per_atom": -0.61, "structure_is_from": "the Materials Project"}], "energy_above_that_mixture_meV_per_atom": 1}, "structure": {"cell": {"a": 3.234, "c": 16.38}, "sites": [["Mg", "1a", 0, 0, 0], ["Mg", "2g", 0, 0, 0.2035], ["Mg", "2g", 0, 0, 0.4062], ["Pd", "1d", 0.5, 0.5, 0.5], ["Au", "2h", 0.5, 0.5, 0.1018], ["Au", "2h", 0.5, 0.5, 0.3056]], "relaxed_in": "r²SCAN", "before_relaxation": {"source": "a calculated one from the Alexandria database", "space_group": "P4/mmm", "cell": {"a": 3.297, "c": 16.266}, "sites": [["Mg", "1a", 0, 0, 0], ["Mg", "2g", 0, 0, 0.2024], ["Mg", "2g", 0, 0, 0.4058], ["Pd", "1d", 0.5, 0.5, 0.5], ["Au", "2h", 0.5, 0.5, 0.1018], ["Au", "2h", 0.5, 0.5, 0.3048]]}}, "notes_on_the_results": {"notes": ["The relaxed crystal is itself among the listed phases, one from Alexandria.", "No lower state came from starting with parallel spins."]}, "run_times": {"relaxation_and_ground_state": ["The learned potential PET-MAD, first guess at the structure, which DFT may not use (10 atoms): 20 s on 4 vCPUs (Intel Xeon).", "r²SCAN single point, 5 runs (10 atoms): from 8 s (50 k-points, spin-polarised) to 20 s (256 k-points, spin-polarised, light settings) on 4 vCPUs (AMD EPYC), summing to 76 s.", "r²SCAN relaxation, 2 runs (10 atoms, 5 steps): 10 s (256 k-points) and 13 s (484 k-points) on 16 vCPUs (AMD EPYC).", "r²SCAN single point with band energies (10 atoms, 288 k-points, bands at 141 k-points): 10 s on 16 vCPUs (AMD EPYC).", "r²SCAN single point with density of states (10 atoms, 100 k-points, 800-point k-mesh for the density of states): 18 s on 4 vCPUs (AMD EPYC).", "r²SCAN+SOC single point with density of states (10 atoms, 100 k-points, 800-point k-mesh for the density of states): 25 s on 16 vCPUs (AMD EPYC).", "Together these used 23 vCPU-minutes."]}}